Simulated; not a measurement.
{"formula": "Y4NBr3Cl2", "space_group": "C2/m", "property": "plasma frequency and Fermi velocity", "method": {"name": "r²SCAN+rVV10", "program": "The DFT code and BoltzTraP2 26.3.1", "known_error": "In our tests on 28 metals, its plasma frequencies missed the measured ones by 13% in the median and were mostly too high, most of all in the magnets Fe and FeSn, at 1.7 and 2.6 times the measured."}, "caution": "Some of these results are doubtful; see the notes after them.", "structure": {"cell": {"a": 17.022, "b": 3.694, "c": 7.864, "beta": 103.8}, "sites": [["Y", "4i", 0.1412, 0, 0.0761], ["Y", "4i", 0.5006, 0, 0.2012], ["N", "2a", 0, 0, 0], ["Br", "2c", 0, 0, 0.5], ["Br", "4i", 0.3279, 0, 0.1844], ["Cl", "4i", 0.337, 0, 0.6624]], "relaxed_in": "r²SCAN+rVV10", "starting_structure": "a calculated one from the Open Quantum Materials Database"}, "values": {"plasma_frequency_eV": null, "rms_fermi_velocity_1e5_m_per_s": null, "resistivity_times_mean_free_path_1e-16_ohm_m2": null}, "ground_state": {"method": "r²SCAN+rVV10", "program": "dft", "energy_above_hull_meV_per_atom": 43, "magnetic_order": "none"}, "notes_on_the_results": {"notes": ["The sums over the Fermi surface are at 300 K, without spin–orbit coupling. The plasma frequency is Drude's, unscreened. All electrons are taken to have one mean free path λ, which isn't calculated. Correlations that make electrons heavier are left out. The figures below failed a check, so they are only a guide, and aren't given as values.", "The plasma frequency is 2.64 eV along b, 0.41 at 15° from [10−1] and 0.31 at 27° from [101], with a root mean square of 1.55. The root-mean-square velocity is 4.43 × 10⁵ m/s. On their own k-mesh, these sums have 0.11 states per eV and atom at the Fermi level.", "The resistivity times λ is 35.1 × 10⁻¹⁶ Ω m² along b, 892 at 10° from [10−1] and 1500 at 31° from [101], with a harmonic mean of 99.2. A product of over 999 isn't given as a value, since it is only rough, and the k-mesh's noise can make it far too low.", "These figures aren't settled: between the two densest k-meshes that were used, the lowest, the middle and the highest plasma frequency differ by 0.01, 0.01 and 0.26 eV, and their root mean square by 10%.", "A check of the slopes at some points suggests that the interpolation makes the plasma frequency about 3% too low.", "The remaining notes are on the crystal's structure and ground state.", "The ground state's bands, in r²SCAN+rVV10, touch or overlap only slightly, and that functional can close a real gap."]}, "run_times": {"this_property": ["r²SCAN+rVV10 single point with band energies, 16 runs (10 atoms, 96 k-points): from 10 s (bands at 262 k-points) to 1.9 min (bands at 3,340 k-points) on 16 vCPUs (Intel Xeon), summing to 13 min.", "BoltzTraP2, band interpolation and Boltzmann transport, 4 runs (10 atoms, 2 bands): from 2 s (104 irreducible k-points) to 14 s (1,897 irreducible k-points) on 4 vCPUs (AMD EPYC), summing to 22 s.", "BoltzTraP2, band interpolation and Boltzmann transport, 2 runs (10 atoms, 2 bands): 65 s (5,330 irreducible k-points) and 16 min (16,704 irreducible k-points) on 32 vCPUs.", "Together these used 12 vCPU-hours."]}}